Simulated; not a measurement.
{"formula": "Na2CdGe2S6", "space_group": "Cc", "property": "an insulator's gap by self-consistent GW, with excitons in the screening", "method": {"name": "QSGW with the vertex, starting from the crystal as relaxed in r²SCAN", "program": "VASP 6.6.1; our DFT code", "as_run": ["QSGW with the vertex, by VASP on top of our DFT code's G₀W₀, on the structure that r²SCAN relaxed in our DFT code, without spin–orbit coupling or phonons. Starting from HSE06, the levels and orbitals are iterated in both G and the screening, first plainly and then with the attraction between electrons and holes in the screening."], "by_quantity": ["band gap, least direct gap: QSGW with the vertex"], "in_general": "Quasiparticle self-consistent GW, with a vertex that adds the attraction between electrons and holes to its screening, and so removes most of plain QSGW's excess. A like method missed measured gaps by 0.3 eV on average over 101 crystals (Großmann and colleagues, 2025). Spin–orbit coupling and phonons, which both narrow gaps, are left out. Our DFT code calculates the first step and VASP the further cycles. Our own scripts extrapolate the first step in plane waves and k-points, add the cycles' change, corrected for their coarse mesh, and interpolate onto denser bands.", "caveats": ["The vertex's step is from 3 k-points, with 90 filled bands and 37 empty ones. The numerical error is about ±0.38 eV, its largest part from the vertex's bands and cycles."]}, "notes": ["QSGW with the vertex, by VASP on top of our DFT code's G₀W₀, on the structure that r²SCAN relaxed in our DFT code, without spin–orbit coupling or phonons. Starting from HSE06, the levels and orbitals are iterated in both G and the screening, first plainly and then with the attraction between electrons and holes in the screening.", "The attraction between electrons and holes makes the electrons screen more strongly, and that is what narrows the gap."], "structure": {"cell": {"a": 7.338, "b": 12.692, "c": 11.657, "beta": 98.74}, "sites": [["Na", "4a", 0, 0.0091, 0], ["Na", "4a", 0.109, 0.3001, 0.6366], ["Cd", "4a", 0.1693, 0.2503, 0.2895], ["Ge", "4a", 0.0419, 0.6385, 0.512], ["Ge", "4a", 0.3565, 0.0234, 0.7637], ["S", "4a", 0.0962, 0.0553, 0.2746], ["S", "4a", 0.1125, 0.4327, 0.8468], ["S", "4a", 0.304, 0.3417, 0.1265], ["S", "4a", 0.3497, 0.1864, 0.8159], ["S", "4a", 0.3707, 0.2804, 0.485], ["S", "4a", 0.3908, -0.0012, 0.575]], "relaxed_in": "r²SCAN", "starting_structure": "a measured one from the Crystallography Open Database"}, "values": {"band_gap_by_QSGW_with_the_vertex_in_eV": 4.35, "least_direct_gap_by_QSGW_with_the_vertex_in_eV": 4.35}, "notes_on_the_results": {"notes": ["Band gap by QSGW with the vertex: 4.35 eV, direct, at Γ.", "Between the two edge states HSE06 gives a gap of 3.43 eV, one step of GW from it gives 4.28, QSGW gives 4.67 and QSGW with the vertex gives 4.35."], "on_the_method": {"uncertainty_of_the_calculation": {"band gap": "0.38 eV"}}}, "run_times": {"this_calculation": ["Our DFT code, G₀W₀@HSE06 quasiparticle energies with their ground state (22 atoms, 4 k-points, 1,320 bands, 100 eV screening cutoff): 69 s on 16 vCPUs (Intel Xeon).", "Our DFT code, G₀W₀@HSE06 quasiparticle energies with their ground state (22 atoms, 12 k-points, 1,320 bands, 100 eV screening cutoff): 79 s on 60 vCPUs (AMD EPYC).", "Our DFT code, G₀W₀@r²SCAN quasiparticle energies with their ground state, 2 runs (22 atoms, 1 k-point): 49 s (1,320 bands, 100 eV screening cutoff) and 1.9 min (1,413 bands, 105 eV screening cutoff) on 4 vCPUs (Intel Xeon).", "Our DFT code, G₀W₀@r²SCAN quasiparticle energies with their ground state (22 atoms, 1 k-point, 2,684 bands, 165 eV screening cutoff): 31 s on 16 vCPUs (AMD EPYC).", "Our DFT code, G₀W₀@r²SCAN quasiparticle energies with their ground state (22 atoms, 1 k-point, 5,210 bands, 260 eV screening cutoff): 1.8 min on 60 vCPUs (AMD EPYC).", "Our DFT code, r²SCAN single point with band energies, 2 runs (22 atoms, 18 k-points): 14 s (bands at 1 k-point) and 20 s (bands at 3 k-points) on 4 vCPUs (Intel Xeon)."]}}